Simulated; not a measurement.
{"formula": "HfPd9Ga2", "space_group": "P4/mmm", "property": "relaxed structure and formation energy", "method": {"name": "r²SCAN", "program": "dft", "known_error": "On alloys and other crystals with few anions or none in our tests, it missed measured formation enthalpies by 0.05 eV per atom and volumes by 1.5% on average. Its competing phases and elements may have used any of our builds. Put on one zero, their energies agreed within 0.13 meV per atom in nine of ten, but about one magnetic run in fifty ended in another state."}, "notes": ["A learned potential took the relaxation's first steps, and DFT finished it. No distortion of lower symmetry was looked for, except any that an order of spins or orbitals brings, so the crystal may be unstable against one.", "The values with spin–orbit coupling rest on a further run, with no atom moved. All the others leave it out.", "The hull is built from a list of measured and predicted phases of these elements, in the same method. Most of those were relaxed by a learned potential and then loosely by DFT, which in a few left the potential's cell as it was.", "In our tests the cohesive energies of 22 transition metals missed by 0.4 eV per atom on average, and a compound carries its elements' errors in proportion.", "The states at the Fermi level are averaged over about 0.1 eV.", "A label such as Pd1 counts that element's sites, in the structure's order.", "The formation energy is relative to hcp Hf, fcc Pd (ferromagnetic in r²SCAN, unlike the real metal; the moments lower that metal by about 10 meV per Pd atom) and α-Ga.", "Our list of phases has no other structure of this formula, so none was compared."], "structure": {"cell": {"a": 3.947, "c": 11.602}, "sites": [["Hf", "1a", 0, 0, 0], ["Pd", "1c", 0.5, 0.5, 0], ["Pd", "2e", 0, 0.5, 0.5], ["Pd", "2h", 0.5, 0.5, 0.3349], ["Pd", "4i", 0, 0.5, 0.1708], ["Ga", "2g", 0, 0, 0.3413]], "relaxed_in": "r²SCAN", "before_relaxation": {"source": "a calculated one from the Alexandria database", "space_group": "P4/mmm", "cell": {"a": 3.974, "c": 11.752}, "sites": [["Hf", "1a", 0, 0, 0], ["Pd", "1c", 0.5, 0.5, 0], ["Pd", "2e", 0, 0.5, 0.5], ["Pd", "2h", 0.5, 0.5, 0.3348], ["Pd", "4i", 0, 0.5, 0.1701], ["Ga", "2g", 0, 0, 0.3403]]}}, "values": {"formation_energy_eV_per_atom": -0.618, "energy_above_hull_meV_per_atom": 24, "cohesive_energy_eV_per_atom": 4.7, "band_gap_eV": 0.0, "states_at_fermi_level_per_eV_per_atom": 0.56, "unenhanced_sommerfeld_coefficient_mJ_per_K2_per_mol_of_atoms": 1.33, "density_g_per_cm3": 11.72, "volume_Å3_per_atom": 15.06, "magnetic_order": "none", "formation_energy_with_spin_orbit_eV_per_atom": -0.616, "band_gap_with_spin_orbit_eV": 0.0, "states_at_fermi_level_with_spin_orbit_per_eV_per_atom": 0.56, "dimensions_of_bonding": 3, "is_polar": false, "nearest_neighbours_Å": {"Pd–Ga": 2.7, "Pd–Pd": 2.74, "Hf–Pd": 2.79}, "neighbours": {"Hf": "12 Pd (4 at 2.79 and 8 at 2.80 Å) [cuboctahedron]", "Pd1": "4 Hf at 2.79 Å and 8 Pd at 2.80 Å [cuboctahedron]", "Pd2": "4 Ga at 2.70 Å and 8 Pd (4 at 2.75 and 4 at 2.79 Å) [cuboctahedron]", "Pd3": "8 Pd (4 at 2.74 and 4 at 2.75 Å) and 4 Ga at 2.79 Å [cuboctahedron]", "Pd4": "8 Pd (2 at 2.74, 4 at 2.79 and 2 at 2.80 Å), 2 Ga at 2.79 Å and 2 Hf at 2.80 Å [cuboctahedron]", "Ga": "12 Pd (4 at 2.70 and 8 at 2.79 Å) [cuboctahedron]"}, "shortest_distances_of_other_pairs_Å": {"Ga–Ga": 3.68, "Hf–Hf": 3.95, "Hf–Ga": 3.96}, "lowest_mixture_of_other_formulas": [{"formula": "HfPd6Ga", "space_group": "P4/mmm", "share_of_atoms": 0.5, "formation_energy_eV_per_atom": -0.705, "structure_is_by_analogy": true}, {"formula": "Pd13Ga5", "space_group": "C2/m", "share_of_atoms": 0.375, "formation_energy_eV_per_atom": -0.558, "structure_is_from": "the Materials Project"}, {"formula": "HfPd5", "space_group": "Cmmm", "share_of_atoms": 0.125, "formation_energy_eV_per_atom": -0.64, "structure_is_from": "the Materials Project"}], "energy_above_that_mixture_meV_per_atom": 24}, "notes_on_the_results": {"notes": ["The relaxed crystal is itself among the listed phases, one from Alexandria.", "No lower state came from starting with parallel spins."]}, "run_times": {"relaxation_and_ground_state": ["The learned potential PET-MAD, first guess at the structure, which DFT may not use (12 atoms): 11 s on 4 vCPUs (AMD EPYC).", "r²SCAN single point, 5 runs (12 atoms): from 11 s (50 k-points, spin-polarised) to 24 s (486 k-points) on 4 vCPUs, summing to 93 s.", "r²SCAN relaxation, 2 runs (12 atoms): 8 s (196 k-points, 4 steps) and 18 s (486 k-points, 5 steps) on 16 vCPUs.", "r²SCAN single point with band energies (12 atoms, 256 k-points, bands at 126 k-points): 11 s on 16 vCPUs (AMD EPYC).", "r²SCAN single point with density of states (12 atoms, 128 k-points, 1,024-point k-mesh for the density of states): 13 s on 16 vCPUs (AMD EPYC).", "r²SCAN+SOC single point with density of states (12 atoms, 128 k-points, 1,024-point k-mesh for the density of states): 27 s on 16 vCPUs (AMD EPYC).", "Together these used 27 vCPU-minutes."]}}